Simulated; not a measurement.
{"step": "Mo(acac)3* + O* → Mo(acac)2* + CH3C(O)2CHC(CH3)O*", "covered_by": "O*, 12 in the cell, or 6.8 a nm²", "abbreviations": {"acac": "acetylacetonate, C5H7O2"}, "face": "Mo(110)", "about": "Part of a network of reactions for the thermal atomic layer deposition of Mo on itself. The slab was cut from the crystal at rev-vdW-DF2's lattice (a = 3.149 Å), and is 6.7 Å thick, with its lowest 50% of atoms held. In rev-vdW-DF2's tests of this slab with Cl, CO and an adatom, a finer k-mesh than the energies' moved an energy of adsorption by up to 0.03 eV (1.5%), a wider cell (where the site was the same) by 0.02 eV (0.8%), and more held layers by 0.02 eV (0.9%), where the percentages are of those energies' mean size. ", "method": "Plane-wave PAW DFT in our DFT code. rev-vdW-DF2 made the structures and vibrations, from starts that learned potentials proposed, and r²SCAN+rVV10, optB88-vdW and RPBE are single points on those structures. optB88-vdW is close kin to rev-vdW-DF2, so their agreement shows little. RPBE has no dispersion, so it binds large fragments too weakly, to the slab and to each other. A star marks what is adsorbed. Energies are electronic, with no zero-point energy unless they say so. PET-MAD ran with D3 dispersion. The slab is Mo100, with its lowest 50 atoms held, in a cell of 1.75 nm² by 27.5 Å, with a dipole correction. Its k-mesh is 2×2 shifted for structures and 3×3 for energies, which are extrapolated from a Gaussian smearing of 0.2 eV. Each energy had a search for lower electronic states. rev-vdW-DF2's also tested for a magnet, and the other methods have spin only where it found one. In a bond or a structure the slab's atoms are marked (s) and the layer's (l), and z is from the slab's highest atom under the layer alone. Atoms count as bonded within 1.22 times the sum of their covalent radii plus 0.1 Å, and hollows of different stacking aren't told apart. Wavenumbers are with the slab held still, so by the reduced mass the stretch of a bond to one of its atoms is too low, by up to about half where that atom is much the lighter. The layer is held still too, so the stretch of a heavy atom's bond to one of its light atoms can be several times too low. The layer's copies are spectators, and whatever the equation names is added to them. Every structure has that same count, which stay whole on the slab but are arranged anew, and its energy is taken against the layer alone, as its own search arranged it, which needn't be the lowest way. What is added can squeeze the spectators into the rest of a small cell, which can cost more than on a wide face at this coverage. Only a metal atom that is added, bare or in a complex, may bond to spectators, and not if one of its ligands is their like. Any other bond to one counts as another species, and so as another step. Whether such a layer would form, or last at a process's temperature, isn't tested here. Each reactant and product is at its lowest found, in a cell of its own with the whole layer. But Mo(acac)3* was sought by landing the free molecule, so a lower form may lie behind a barrier. A path may pass through such a form, and the values still count from the given one.", "the_layer_alone_in_rev-vdW-DF2": {"copies_by_their_bonds": {"O to 3 Mo": 12}}, "search": "The learned potential PET-MAD began 32 scans, tried tops in 64 further arrangements of the spectators, and refined the lowest. DFT tried 3 of its lowest paths, and a lower one may exist. Moves between sites, of the spectators too, are taken to be faster than the step.", "known_errors": ["Against 15 barriers of small molecules on Ru, Rh, Ir and NiAl, derived from measurements (three are those of functionals that match molecular beams, one of them RPBE), the mean absolute error was 0.41 eV (46% of the mean size) in rev-vdW-DF2, 0.50 (55%) in r²SCAN+rVV10, 0.35 (39%) in optB88-vdW and 0.16 (18%) in RPBE. On average rev-vdW-DF2 put the 7 from the gas 0.56 eV (77%) too low, the 5 splittings on the surface 0.29 eV (31%) too low and the 3 recombinations 0.28 eV (22%) too high. In rev-vdW-DF2, 29 differences between them of over 0.2 eV (0.87 on average) were 58% off, and 86% had the right sign. So rev-vdW-DF2 missed our pass mark (0.2 eV and 25%, with differences under 50% off and 85% right in sign). RPBE met it. Trends between faces are barely tested. No measured case had a halogen, a precursor or a large ligand, or was on Mo or a silicide.", "In all 26 whole reactions that were checked against tabulated enthalpies (of metal halides, carbonyls and RuO₄), all four methods put the way from the gaseous precursor to the film too far uphill, by a mean 1.6 to 1.9 eV a molecule (47% to 57% of the mean size). Their spread doesn't show this error, and how it's shared among the steps is unknown.", "That check is of clean faces. Among spectators only two values were checked, water's binding among O on Ru and CO's barrier to burning among O on Rh (with 0.44 of a layer, against the measured 0.5), and the mean absolute error was 0.18 eV (20% of the mean size) in rev-vdW-DF2, 0.33 (37%) in r²SCAN+rVV10, 0.18 (21%) in optB88-vdW and 0.27 (30%) in RPBE. These are too few for a pass.", "A lower arrangement may exist. A fragment that is no step's reactant has seldom had such a start.", "Of 161 random states and tops on covered faces, a search twice as long from another seed found one lower by over 0.1 eV for 29 (18%), by 1.12 eV at most, and only a higher one for 25. It found one for 1 of the 2 that had none.", "In 14 random cases with no spin in the narrower cells, VASP's r²SCAN+rVV10 gave the saddles' heights over their two ends within 0.008 eV of this program's on average (1.0% of their mean size), and 0.04 eV at worst."], "outcome": "The top is a saddle that was converged on DFT's forces, with a negative curvature along its mode. DFT relaxations from its two sides gave the structures before and after it. Those could stop at 0.05 eV/Å, so either may be a shelf and no true minimum.", "top_above_the_reactants_eV": {"covered": {"r²SCAN+rVV10": 1.91, "optB88-vdW": 1.79, "RPBE": 1.51}}, "rates": {"about": "By transition-state theory, at kT/h over the highest in free energy of the top and the two sides, with no tunnelling, diffusion or count of equivalent paths. Where two fragments meet, a constant is per site, and is to be multiplied by both coverages. The adsorbate's atoms vibrate harmonically on a rigid slab, with imaginary modes and those under 50 cm⁻¹ raised to that, which understates the entropy of what is loosely bound. They leave out the layer's own vibrations and the entropy of its arrangements. The products apart have no energy here, so no rise to them is counted.", "°C": [200, 300, 400], "forward": {"rev-vdW-DF2_zero_point_change_to_the_top_eV": -0.01, "rev-vdW-DF2_prefactor_over_the_top_at_300_°C_per_s": "1.1e+13", "log10_rate_constant_per_s": {"rev-vdW-DF2": [-6.8, -3.3, -0.9], "r²SCAN+rVV10": [-7.2, -3.6, -1.1], "optB88-vdW": [-5.9, -2.6, -0.2], "RPBE": [-2.9, -0.1, 1.9], "range": [4.3, 3.5, 3.0], "range_without_RPBE": [1.3, 1.0, 0.9]}}}, "in_rev-vdW-DF2": {"apart": {"Mo(acac)3*": "Mo to 4 Mo; C to 1 Mo (×5); C to 2 Mo (×2); O to 2 Mo (×2); O to 1 Mo (×3)", "O*": "O to 3 Mo"}, "along_the_path": {"before": {"eV_against_the_top_on_the_structures_mesh": -1.11, "parting_Mo1–O15_Å": 1.98, "forming_C6–O44_Å": 2.45, "bonded": "Mo to 4 Mo; O to 1 Mo (×5); C to 1 Mo (×4); C to 2 Mo; O to 3 Mo"}, "top": {"eV_against_the_top_on_the_structures_mesh": 0.0, "parting_Mo1–O15_Å": 2.84, "forming_C6–O44_Å": 1.46, "bonded": "Mo to 4 Mo; O to 1 Mo (×4); C to 1 Mo (×4); O to 2 Mo (×2); C to 2 Mo"}, "after": {"eV_against_the_top_on_the_structures_mesh": -0.11, "parting_Mo1–O15_Å": 3.23, "forming_C6–O44_Å": 1.45, "bonded": "Mo to 4 Mo; O to 1 Mo (×4); C to 1 Mo (×4); O to 3 Mo; C to 2 Mo; O to 2 Mo"}}, "at_the_top": {"bonds_to_the_slab_Å": {"Mo1–Mo(s)": [2.53, 2.77, 2.94, 3.04], "O7–Mo(s)": [1.98], "C8–Mo(s)": [2.38], "C10–Mo(s)": [2.54], "O15–Mo(s)": [2.24, 2.25], "O29–Mo(s)": [2.3], "C34–Mo(s)": [2.3], "O35–Mo(s)": [2.1], "C36–Mo(s)": [2.5], "C38–Mo(s)": [2.61, 2.64], "O43–Mo(s)": [2.12], "O44–Mo(s)": [2.1, 2.15]}, "own_bonds_Å": {"C2–C6": 1.52, "C6–O7": 1.39, "C6–C8": 1.52, "C8–C10": 1.41, "C10–C11": 1.5, "C10–O15": 1.37, "C16–C20": 1.5, "Mo1–O21": 2.05, "C20–O21": 1.3, "C20–C22": 1.4, "C22–C24": 1.4, "C24–C25": 1.49, "Mo1–O29": 2.09, "C24–O29": 1.31, "C30–C34": 1.52, "Mo1–O35": 2.01, "C34–O35": 1.44, "C34–C36": 1.46, "C36–C38": 1.43, "C38–C39": 1.51, "Mo1–O43": 2.05, "C38–O43": 1.38, "C6–O44": 1.46}, "bader_charge_e": -2.45, "bader_charges_e": {"Mo1": 1.35, "C2": 0.03, "C6": 0.96, "O7": -1.07, "C8": -0.19, "C10": 0.48, "C11": 0.05, "O15": -1.14, "C16": 0.02, "C20": 0.71, "O21": -1.13, "C22": -0.02, "C24": 0.66, "C25": 0.01, "O29": -1.17, "C30": 0.04, "C34": 0.24, "O35": -1.06, "C36": -0.17, "C38": 0.38, "C39": 0.04, "O43": -1.11, "O44": -1.06}, "work_function_eV": {"the_layer_alone": 5.25, "with_it": 3.93}, "moment_of_the_cell_μB": 0.39, "wavenumbers_cm-1": "86i 47 60 74 90 96 99 113 120 129 136 144 156 167 171 173 187 193 200 204 210 221 230 232 239 247 250 256 258 265 271 281 286 304 311 365 370 399 404 429 430 439 445 456 484 514 517 539 544 559 568 605 627 641 646 649 749 755 787 801 821 839 852 914 924 930 934 939 980 994 999 1000 1001 1007 1009 1010 1016 1036 1040 1075 1130 1132 1164 1175 1182 1238 1270 1272 1324 1337 1344 1349 1350 1352 1356 1393 1400 1405 1407 1413 1414 1415 1419 1421 1425 1426 1430 1431 1442 1472 1527 2909 2914 2920 2932 2946 2946 2977 2986 2994 2999 3001 3008 3021 3032 3043 3051 3051 3056 3062 3069 3113", "to_the_nearest_spectators_Å": ["H28–O(l) 2.25", "H33–O(l) 2.44", "O44–O(l) 2.50"]}}, "notes": ["Some of the clean face's values are from a cell of another width.", "The clean face's top is no saddle."], "run_times": ["a search for a fragment's layers with the learned potential PET-MAD (137 atoms): 3,365 s on 16 vCPUs (AMD EPYC).", "anneals by molecular dynamics, and relaxations with a learned potential, and not DFT (112 atoms): 127 s on one shared H100.", "relaxations with a learned potential, and not DFT (112 atoms): 1 s on one shared H100.", "rev-vdW-DF2 relaxation of a slab in our DFT code, 4 runs (112 atoms): 146 to 372 s each on 16 vCPUs (AMD EPYC, Intel Xeon).", "rev-vdW-DF2 single point on a slab in our DFT code, with a search for lower electronic states, 2 runs (112 atoms): 129 to 618 s each on 16 vCPUs (AMD EPYC, Intel Xeon).", "a search for a fragment's poses with the learned potential PET-MAD (143 atoms): 2,936 s on 16 vCPUs (AMD EPYC).", "a search for a step's saddles with the learned potential PET-MAD, 2 runs (144 to 156 atoms): 5,433 to 5,964 s each on 16 vCPUs (AMD EPYC, Intel Xeon).", "a search for a fragment's poses among spectators with the learned potential PET-MAD (155 atoms): 2,800 s on 16 vCPUs (AMD EPYC).", "rev-vdW-DF2 search for a saddle and its ends in our DFT code, with the learned potential PET-MAD choosing the steps (156 atoms): 3,504 s on 16 vCPUs (AMD EPYC).", "a run of our DFT code that needed more memory, 2 runs (112 to 156 atoms): 373 to 379 s each on 16 vCPUs (Intel Xeon).", "rev-vdW-DF2 single point on a slab in our DFT code, with a search for lower electronic states, 2 runs (112 to 156 atoms): 663 to 812 s each on 32 vCPUs (AMD EPYC, Intel Xeon).", "r²SCAN+rVV10 single point on a slab in our DFT code, with a search for lower electronic states (112 atoms): 294 s on 16 vCPUs (AMD EPYC).", "optB88-vdW single point on a slab in our DFT code, with a search for lower electronic states (112 atoms): 198 s on 16 vCPUs (AMD EPYC).", "RPBE single point on a slab in our DFT code, with a search for lower electronic states (112 atoms): 298 s on 16 vCPUs (Intel Xeon).", "r²SCAN+rVV10 single point on a slab in our DFT code, with a search for lower electronic states (156 atoms): 324 s on 32 vCPUs (AMD EPYC).", "optB88-vdW single point on a slab in our DFT code, with a search for lower electronic states (156 atoms): 315 s on 32 vCPUs (AMD EPYC).", "RPBE single point on a slab in our DFT code, with a search for lower electronic states (156 atoms): 267 s on 32 vCPUs (AMD EPYC).", "rev-vdW-DF2 force constants of an adsorbate by finite differences in our DFT code, 8 runs (156 atoms): 1,406 to 2,744 s each on 16 vCPUs (AMD EPYC, Intel Xeon)."]}